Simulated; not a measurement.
{"formula": "GaSe2", "space_group": "P-1", "property": "orbital make-up of the electronic states", "method": {"name": "r²SCAN+rVV10, with Löwdin's projections of the states", "program": "our DFT code", "known_error": "In our tests on 61 crystals, our DFT code and VASP agreed within 0.05 eV on a centre and 1 point on a share nine times in ten, but another choice of orbitals often changes a share by 10 to 60% of itself, and typically moves a centre by 0.1 eV, or by 0.3 for an early metal's d and 0.7 for a metal's p."}, "notes": ["Our DFT code projects the states on free atoms' orbitals, made orthogonal by Löwdin's method, and our own script averages over energy, so counts and shares are approximate.", "A shell's centre is the mean energy of the middle 80% of its filled states, over all its element's atoms, and its marks are the means around their 10% and 90% points. Its count includes its share of the bonds, so a formally empty shell has one too.", "Energies are from the valence-band top, and states are counted down to −17 eV. A shell may have gaps between its marks, so its centre is a mean and needn't be a level. Weight in a distant band can pull a mark far out, and the centre too.", "The shares of the highest filled and the lowest empty state are means over any states that are degenerate with them. Those within 0.3 eV can differ, since a flatter band nearby can outweigh that state.", "The rest of the states lies in shells that aren't named, such as most elements' outer s, or in no orbital, as between the atoms.", "These states are calculated without spin–orbit coupling, which would split Se 4p."], "caution": "The crystal's structure or ground state is in some doubt; see the notes after the results.", "structure": {"cell": {"a": 3.828, "b": 6.306, "c": 7.015, "alpha": 109.19, "beta": 90.65, "gamma": 91.36}, "sites": [["Ga", "2i", 0.2298, 0.3238, 0.3395], ["Se", "2i", 0.1189, 0.1734, -0.0078], ["Se", "2i", 0.2711, 0.7396, 0.4638]], "relaxed_in": "r²SCAN+rVV10", "starting_structure": "a calculated one from the Alexandria database"}, "values": {"filled_shells": {"Ga 4s": {"electrons_per_atom": 1.0, "centre_eV": -7.63, "lower_mark_eV": -14.3, "upper_mark_eV": -4.7}, "Ga 4p": {"electrons_per_atom": 1.7, "centre_eV": null, "lower_mark_eV": null, "upper_mark_eV": -2.3}, "Se 4p": {"electrons_per_atom": 4.3, "centre_eV": -3.19, "lower_mark_eV": -6.3, "upper_mark_eV": -0.9}}, "shares_within_0.3_eV_of_the_valence_band_top_percent": {"Se 4p": 95, "Ga 4p": 4, "the rest": 2}, "shares_within_0.3_eV_of_the_conduction_band_bottom_percent": {"Se 4p": 44, "Ga 4s": 26, "Ga 4p": 17, "the rest": 13}, "shares_of_the_highest_filled_state_percent": {"Se 4p": 97, "Ga 4p": 2, "the rest": 1}, "shares_of_the_lowest_empty_state_percent": {"Ga 4s": 43, "Se 4p": 33, "Ga 4p": 14, "the rest": 10}}, "ground_state": {"method": "r²SCAN+rVV10", "program": "our DFT code", "energy_above_hull_meV_per_atom": 105, "magnetic_order": "none"}, "notes_on_the_results": {"notes": ["Part of Ga 4p lies far down, among the s bands, which pull its lower mark down to −14.2 eV, and can pull its centre too, which comes out at −6.46 eV, so neither is given as a value.", "The remaining notes are on the crystal's structure and ground state.", "At its size, the gap in r²SCAN+rVV10 is typically 20 to 40% too narrow, by our tests, and can be under half the real one."]}, "run_times": {"this_property": ["Our DFT code, r²SCAN+rVV10 single point with density of states (6 atoms, 140 k-points, 1,350-point k-mesh for the density of states): 24 s on 16 vCPUs (AMD EPYC)."]}}